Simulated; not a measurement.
{"material": "amorphous Dy₀.₆Si₀.₄O₁.₇ on SiGe₃", "family": "amorphous insulators on silicon, germanium and other cubic channels", "design": {"channel": "SiGe3", "host": "Dy", "guest": "Si", "share": 0.4, "nitrogen": 0}, "what": "one periodic stack of amorphous Dy₀.₆Si₀.₄O₁.₇ and SiGe₃(001), with two interfaces", "formula": "Dy28Ge64O96Si43", "method": "A stack is periodic, with two abrupt interfaces on SiGe₃(001), and has no native oxide, interlayer, hydrogen or fixed charge. The insulator has just enough extra anions to take the electrons of the faces' cut bonds. The channel is an unstrained, ordered cell of eight atoms, and not a random alloy. The insulator was melted and quenched between the faces by the learned potential PET-MAD, with every mass set to 25 u, under restraints that keep the channel whole, its back bonds free of anions, the anions apart and the film unpolarised. Then r²SCAN relaxed it for up to about eight steps at one k-point, with the channel's inner planes held, and lined up the two sides by the potentials at their atoms. The insulator's edges are medians over 6 cells of the glass alone, which PET-MAD quenched and r²SCAN relaxed. They are from PBE0 with 1/ε∞ of exact exchange, in one snapshot of PET-MAD's zero-point and 300 K vibrations. The channel's edges are HSE06's at r²SCAN's lattice, with the valence edge raised as spin–orbit coupling raises r²SCAN's. The code is our DFT code, but for the channel's lattice and spin–orbit shift and the glass's ε∞, which are VASP's.", "check_against_measurements": {"summary": "This method failed its check, against internal photoemission from one group on 12 channels and photoemission from seven groups on silicon. Between channels, a change in the insulator's conduction edge over the channel's valence edge was 0.68 eV off (root mean square), where 0.5 was allowed and predicting no change gives 0.70. A change of insulator was 0.69 eV off for electrons, against 0.64, and 0.87 for holes, against 0.92. Without silica, both were about twice as far off as predicting no change. Against internal photoemission, the conduction edges of insulators other than silica lay 0.5 eV too low on silicon, on average, and 0.5 eV too high on germanium. Barriers for holes were 0.7 eV too high on average, and Al₂O₃'s and HfO₂'s on silicon 0.9 to 2.3 eV too high. Nine of the alloy channels weren't compared, SiGe among them. The channel's gap, which the barrier for electrons subtracts, is unchecked, as are the density, the permittivity and the bonds.", "properties": {}}, "known_limit": "Where our DFT code holds a lanthanide's 4f shell in the core, it uses pslibrary's PAW files with an added f projector. That projector was set by agreement with VASP, so a repeat in VASP isn't wholly independent.", "caveats": ["The potential feels no long-range field, and it sets where the ions near the interface end up, and so the interface's dipole. Melting eight pairs again in r²SCAN moved their mean barriers by up to 0.7 eV, and the standard errors leave that out.", "A stack has a gap if r²SCAN gives it over 0.3 eV at its one k-point. The others are averaged in, and the mean is unsound if they are the majority.", "The learned potential treated Dy as Y. DFT has Dy with its 4f shell in the core, so the edges leave out any 4f levels.", "By our own rule, a cell is partly crystallised if its cations' strongest Bragg peak is over half a perfect crystal's. Glassy ones have 0.15 to 0.4 of it, and some lie between.", "The hybrid's gaps of these glasses can miss those of real films by about 2 eV either way. Silica's is 9.9 eV against a measured 8.9 (Afanas'ev and Stesmans, 2000)."], "this_stack": {"electron_barrier_ev": 3.091, "hole_barrier_ev": 3.013, "r2scan_gap_at_one_k_point_ev": 0.276}, "mean_of_all_stacks": {"electron_barrier_ev": 2.967, "hole_barrier_ev": 3.135, "percent_with_a_gap": 60.0}, "partly_crystallised": false, "strongest_bragg_peak_of_the_cations": 0.278, "mean_atom_of_the_channel_faces": {"bonds_to_insulator_anions": 2.0, "bonds_to_insulator_cations": 0.0, "bonds_along_the_face": 0.0, "share_with_under_four_bonds": 0.062}, "largest_force_left_ev_angstrom": 0.026, "quench_ps": 13.8, "structure_from_learned_potential": {"lattice_angstrom": [[11.229, 0.0, 0.0], [0.0, 11.229, 0.0], [0.0, 0.0, 32.543]], "sites_fractional": [["Ge", 0.9941, 0.9936, 0.4397], ["Ge", 0.2605, 0.2747, 0.428], ["Ge", 0.025, 0.5327, 0.4276], ["Ge", 0.2326, 0.7517, 0.4306], ["Ge", 0.5325, 0.0222, 0.43], ["Ge", 0.7345, 0.2383, 0.4243], ["Ge", 0.4927, 0.4653, 0.4359], ["Ge", 0.7783, 0.7701, 0.4317], ["Ge", 0.3745, 0.1241, 0.3891], ["Ge", 0.3819, 0.6235, 0.3942], ["Ge", 0.8827, 0.1182, 0.3879], ["Ge", 0.8765, 0.6317, 0.3847], ["Si", 0.1321, 0.3892, 0.3846], ["Si", 0.1179, 0.8845, 0.3873], ["Si", 0.619, 0.3746, 0.3837], ["Si", 0.6373, 0.8787, 0.3878], ["Si", 0.2496, 0.9991, 0.3465], ["Si", 0.2578, 0.509, 0.3455], ["Si", 0.7533, 0.0017, 0.3447], ["Si", 0.7494, 0.4998, 0.3455], ["Ge", 0.0028, 0.2552, 0.3465], ["Ge", 0.004, 0.7554, 0.3437], ["Ge", 0.4971, 0.2476, 0.3438], ["Ge", 0.5033, 0.7522, 0.3483], ["Ge", 0.1264, 0.1236, 0.3019], ["Ge", 0.3736, 0.3764, 0.3019], ["Ge", 0.1264, 0.6236, 0.3019], ["Ge", 0.3736, 0.8764, 0.3019], ["Ge", 0.6264, 0.1236, 0.3019], ["Ge", 0.8736, 0.3764, 0.3019], ["Ge", 0.6264, 0.6236, 0.3019], ["Ge", 0.8736, 0.8764, 0.3019], ["Ge", 0.0014, 0.9986, 0.2578], ["Ge", 0.2486, 0.2514, 0.2578], ["Ge", 0.0014, 0.4986, 0.2578], ["Ge", 0.2486, 0.7514, 0.2578], ["Ge", 0.5014, 0.9986, 0.2578], ["Ge", 0.7486, 0.2514, 0.2578], ["Ge", 0.5014, 0.4986, 0.2578], ["Ge", 0.7486, 0.7514, 0.2578], ["Ge", 0.3736, 0.1236, 0.2147], ["Ge", 0.3736, 0.6236, 0.2147], ["Ge", 0.8736, 0.1236, 0.2147], ["Ge", 0.8736, 0.6236, 0.2147], ["Si", 0.1264, 0.3764, 0.2147], ["Si", 0.1264, 0.8764, 0.2147], ["Si", 0.6264, 0.3764, 0.2147], ["Si", 0.6264, 0.8764, 0.2147], ["Si", 0.2486, 0.9986, 0.1725], ["Si", 0.2486, 0.4986, 0.1725], ["Si", 0.7486, 0.9986, 0.1725], ["Si", 0.7486, 0.4986, 0.1725], ["Ge", 0.0014, 0.2514, 0.1725], ["Ge", 0.0014, 0.7514, 0.1725], ["Ge", 0.5014, 0.2514, 0.1725], ["Ge", 0.5014, 0.7514, 0.1725], ["Ge", 0.1264, 0.1236, 0.1294], ["Ge", 0.3736, 0.3764, 0.1294], ["Ge", 0.1264, 0.6236, 0.1294], ["Ge", 0.3736, 0.8764, 0.1294], ["Ge", 0.6264, 0.1236, 0.1294], ["Ge", 0.8736, 0.3764, 0.1294], ["Ge", 0.6264, 0.6236, 0.1294], ["Ge", 0.8736, 0.8764, 0.1294], ["Ge", 0.0066, 0.9949, 0.084], ["Ge", 0.2458, 0.2519, 0.0822], ["Ge", 0.0072, 0.4916, 0.0866], ["Ge", 0.2572, 0.7411, 0.0846], ["Ge", 0.4935, 0.0051, 0.0854], ["Ge", 0.7548, 0.2483, 0.0847], ["Ge", 0.4998, 0.4997, 0.0838], ["Ge", 0.7508, 0.7516, 0.0843], ["Ge", 0.3635, 0.115, 0.036], ["Ge", 0.3705, 0.6108, 0.0356], ["Ge", 0.8839, 0.1212, 0.0401], ["Ge", 0.8782, 0.613, 0.0441], ["Si", 0.1426, 0.3973, 0.0398], ["Si", 0.1382, 0.8693, 0.0434], ["Si", 0.6366, 0.3844, 0.0437], ["Si", 0.6291, 0.891, 0.0457], ["Si", 0.2745, 0.9453, 0.9934], ["Si", 0.2421, 0.5586, 0.9733], ["Si", 0.7206, 0.0359, 0.0029], ["Si", 0.7836, 0.4752, 0.9986], ["Ge", 0.0027, 0.2726, 0.0026], ["Ge", 0.0166, 0.7311, 0.0046], ["Ge", 0.5178, 0.2475, 0.0042], ["Ge", 0.509, 0.7621, 0.0041], ["Dy", 0.3065, 0.2751, 0.929], ["O", 0.0665, 0.0108, 0.6086], ["O", 0.6192, 0.6952, 0.7807], ["O", 0.222, 0.7296, 0.8781], ["O", 0.9296, 0.6474, 0.6332], ["Si", 0.6633, 0.9942, 0.915], ["O", 0.7773, 0.3064, 0.4693], ["O", 0.7927, 0.3625, 0.5441], ["O", 0.3146, 0.3875, 0.8807], ["O", 0.9546, 0.8298, 0.5853], ["O", 0.8329, 0.8751, 0.8054], ["Dy", 0.9643, 0.23, 0.734], ["Dy", 0.3971, 0.1299, 0.5755], ["O", 0.7303, 0.936, 0.6444], ["O", 0.2506, 0.683, 0.5282], ["O", 0.3711, 0.3702, 0.4502], ["O", 0.3134, 0.1247, 0.6502], ["O", 0.8689, 0.3598, 0.987], ["Dy", 0.7719, 0.5007, 0.4964], ["O", 0.2837, 0.8585, 0.4668], ["Si", 0.4443, 0.0196, 0.8724], ["O", 0.2489, 0.1168, 0.7958], ["O", 0.1132, 0.9138, 0.8485], ["O", 0.1507, 0.1404, 0.7183], ["O", 0.5839, 0.7373, 0.9559], ["O", 0.0476, 0.358, 0.5516], ["O", 0.9499, 0.6107, 0.7108], ["Dy", 0.7052, 0.3124, 0.9264], ["O", 0.3066, 0.0461, 0.5196], ["O", 0.2217, 0.4831, 0.5713], ["Dy", 0.5545, 0.7852, 0.7264], ["Si", 0.08, 0.9011, 0.5752], ["O", 0.8824, 0.2574, 0.911], ["O", 0.5729, 0.44, 0.7538], ["Si", 0.1625, 0.065, 0.7623], ["O", 0.3002, 0.8954, 0.6657], ["O", 0.5834, 0.4878, 0.477], ["O", 0.7254, 0.8868, 0.8894], ["O", 0.5346, 0.6632, 0.6806], ["O", 0.5299, 0.6834, 0.8619], ["O", 0.9086, 0.0419, 0.6854], ["Dy", 0.1062, 0.5612, 0.5243], ["O", 0.9332, 0.6396, 0.8019], ["O", 0.2006, 0.829, 0.5865], ["O", 0.1513, 0.3376, 0.6318], ["Si", 0.0111, 0.6894, 0.6733], ["Dy", 0.9086, 0.3362, 0.8453], ["O", 0.8704, 0.3186, 0.6848], ["Dy", 0.8566, 0.0355, 0.6032], ["O", 0.0821, 0.2391, 0.8734], ["O", 0.1944, 0.9318, 0.7436], ["O", 0.4753, 0.9871, 0.6189], ["Dy", 0.9366, 0.0116, 0.8334], ["O", 0.4917, 0.959, 0.4772], ["Dy", 0.1214, 0.9864, 0.6727], ["O", 0.1992, 0.4354, 0.9514], ["O", 0.4929, 0.3379, 0.8179], ["Dy", 0.6579, 0.8226, 0.8292], ["O", 0.967, 0.489, 0.4748], ["O", 0.761, 0.6339, 0.8582], ["Si", 0.2406, 0.7957, 0.7568], ["O", 0.9423, 0.7428, 0.8827], ["Dy", 0.9157, 0.7808, 0.7528], ["O", 0.4779, 0.0208, 0.702], ["Si", 0.9123, 0.3135, 0.5643], ["O", 0.4088, 0.8497, 0.5404], ["O", 0.396, 0.7062, 0.6004], ["Dy", 0.1829, 0.5266, 0.8807], ["O", 0.1025, 0.3796, 0.7157], ["O", 0.7313, 0.9683, 0.9587], ["O", 0.5426, 0.0032, 0.8355], ["O", 0.9301, 0.7918, 0.9634], ["O", 0.919, 0.1717, 0.5533], ["Dy", 0.7702, 0.7173, 0.9274], ["O", 0.3886, 0.1497, 0.8774], ["Si", 0.1741, 0.3558, 0.5829], ["Dy", 0.0632, 0.8666, 0.9163], ["O", 0.9462, 0.3636, 0.7814], ["O", 0.8796, 0.8822, 0.4469], ["O", 0.6944, 0.0975, 0.7069], ["Si", 0.3663, 0.9281, 0.5002], ["Si", 0.3916, 0.0043, 0.6592], ["O", 0.752, 0.8707, 0.7211], ["Dy", 0.427, 0.7545, 0.9115], ["O", 0.6714, 0.1296, 0.8983], ["O", 0.3527, 0.3244, 0.755], ["Si", 0.5589, 0.1429, 0.7124], ["O", 0.3512, 0.7503, 0.7295], ["Dy", 0.1192, 0.1354, 0.5208], ["O", 0.0743, 0.2116, 0.9562], ["Dy", 0.2848, 0.2917, 0.8231], ["Si", 0.7746, 0.983, 0.6895], ["Si", 0.0065, 0.183, 0.912], ["O", 0.9053, 0.3597, 0.612], ["O", 0.0219, 0.0651, 0.776], ["O", 0.9756, 0.5166, 0.8687], ["O", 0.3456, 0.9126, 0.8708], ["Si", 0.8844, 0.699, 0.5873], ["O", 0.7118, 1.0, 0.5592], ["O", 0.1272, 0.6529, 0.973], ["Dy", 0.3344, 0.6649, 0.6623], ["O", 0.7582, 0.1889, 0.6226], ["Dy", 0.6991, 0.177, 0.5251], ["O", 0.5566, 0.1926, 0.7616], ["O", 0.6467, 0.1558, 0.9883], ["O", 0.1814, 0.4609, 0.8175], ["O", 0.9353, 0.6118, 0.5519], ["Dy", 0.6043, 0.5359, 0.8248], ["O", 0.5173, 0.9668, 0.9141], ["O", 0.2358, 0.2369, 0.5649], ["O", 0.6904, 0.4139, 0.644], ["O", 0.137, 0.6247, 0.6638], ["O", 0.4912, 0.3031, 0.9534], ["O", 0.3327, 0.6107, 0.9391], ["Dy", 0.6363, 0.1892, 0.832], ["O", 0.3667, 0.4706, 0.6722], ["O", 0.012, 0.8257, 0.6868], ["O", 0.7421, 0.5212, 0.9533], ["Si", 0.9077, 0.6358, 0.851], ["O", 0.7449, 0.723, 0.5852], ["O", 0.2941, 0.8104, 0.8032], ["O", 0.7036, 0.3685, 0.8616], ["O", 0.3873, 0.8569, 0.9821], ["Dy", 0.5552, 0.4664, 0.6848], ["Dy", 0.2828, 0.3013, 0.6884], ["O", 0.1662, 0.217, 0.4644], ["O", 0.9786, 0.0417, 0.9041], ["O", 0.8215, 0.1651, 0.8224], ["Dy", 0.0156, 0.4486, 0.6614], ["Si", 0.236, 0.8423, 0.8467], ["O", 0.5341, 0.2114, 0.547], ["Si", 0.7894, 0.3139, 0.6425], ["O", 0.1319, 0.6385, 0.4516], ["O", 0.6374, 0.1284, 0.4503], ["Dy", 0.6144, 0.8633, 0.5911], ["O", 0.1225, 0.7157, 0.7579], ["O", 0.203, 0.9642, 0.9516], ["O", 0.7447, 0.682, 0.4726], ["Si", 0.4912, 0.3283, 0.7674], ["Dy", 0.0671, 0.5145, 0.7665], ["O", 0.0736, 0.9524, 0.5299], ["Si", 0.3131, 0.7556, 0.5641], ["O", 0.5049, 0.2573, 0.6895]]}, "structure_after_r2scan": {"lattice_angstrom": [[11.229, 0.0, 0.0], [0.0, 11.229, 0.0], [0.0, 0.0, 32.543]], "sites_fractional": [["Ge", 0.9921, 0.9907, 0.4447], ["Ge", 0.2592, 0.2774, 0.4305], ["Ge", 0.0239, 0.5299, 0.4289], ["Ge", 0.2275, 0.7492, 0.4302], ["Ge", 0.5307, 0.0206, 0.4312], ["Ge", 0.7345, 0.2344, 0.4269], ["Ge", 0.4937, 0.4636, 0.4363], ["Ge", 0.7774, 0.7682, 0.4342], ["Ge", 0.3716, 0.124, 0.3911], ["Ge", 0.3813, 0.6239, 0.3933], ["Ge", 0.8856, 0.1153, 0.3883], ["Ge", 0.8754, 0.6306, 0.3859], ["Si", 0.1312, 0.3875, 0.3856], ["Si", 0.1125, 0.8873, 0.3874], ["Si", 0.6213, 0.3713, 0.3838], ["Si", 0.6369, 0.8777, 0.3893], ["Si", 0.2487, 0.9981, 0.3469], ["Si", 0.2563, 0.5071, 0.346], ["Si", 0.7534, 0.0015, 0.3458], ["Si", 0.7496, 0.4991, 0.3458], ["Ge", 0.0022, 0.2545, 0.3467], ["Ge", 0.0035, 0.7543, 0.3444], ["Ge", 0.4958, 0.2459, 0.3449], ["Ge", 0.5043, 0.7529, 0.3483], ["Ge", 0.1264, 0.1236, 0.3019], ["Ge", 0.3736, 0.3764, 0.3019], ["Ge", 0.1264, 0.6236, 0.3019], ["Ge", 0.3736, 0.8764, 0.3019], ["Ge", 0.6264, 0.1236, 0.3019], ["Ge", 0.8736, 0.3764, 0.3019], ["Ge", 0.6264, 0.6236, 0.3019], ["Ge", 0.8736, 0.8764, 0.3019], ["Ge", 0.0014, 0.9986, 0.2578], ["Ge", 0.2486, 0.2514, 0.2578], ["Ge", 0.0014, 0.4986, 0.2578], ["Ge", 0.2486, 0.7514, 0.2578], ["Ge", 0.5014, 0.9986, 0.2578], ["Ge", 0.7486, 0.2514, 0.2578], ["Ge", 0.5014, 0.4986, 0.2578], ["Ge", 0.7486, 0.7514, 0.2578], ["Ge", 0.3736, 0.1236, 0.2147], ["Ge", 0.3736, 0.6236, 0.2147], ["Ge", 0.8736, 0.1236, 0.2147], ["Ge", 0.8736, 0.6236, 0.2147], ["Si", 0.1264, 0.3764, 0.2147], ["Si", 0.1264, 0.8764, 0.2147], ["Si", 0.6264, 0.3764, 0.2147], ["Si", 0.6264, 0.8764, 0.2147], ["Si", 0.2486, 0.9986, 0.1725], ["Si", 0.2486, 0.4986, 0.1725], ["Si", 0.7486, 0.9986, 0.1725], ["Si", 0.7486, 0.4986, 0.1725], ["Ge", 0.0014, 0.2514, 0.1725], ["Ge", 0.0014, 0.7514, 0.1725], ["Ge", 0.5014, 0.2514, 0.1725], ["Ge", 0.5014, 0.7514, 0.1725], ["Ge", 0.1264, 0.1236, 0.1294], ["Ge", 0.3736, 0.3764, 0.1294], ["Ge", 0.1264, 0.6236, 0.1294], ["Ge", 0.3736, 0.8764, 0.1294], ["Ge", 0.6264, 0.1236, 0.1294], ["Ge", 0.8736, 0.3764, 0.1294], ["Ge", 0.6264, 0.6236, 0.1294], ["Ge", 0.8736, 0.8764, 0.1294], ["Ge", 0.0047, 0.9961, 0.0847], ["Ge", 0.2441, 0.2524, 0.0829], ["Ge", 0.0053, 0.4924, 0.0868], ["Ge", 0.2559, 0.7416, 0.0849], ["Ge", 0.4925, 0.0054, 0.086], ["Ge", 0.7541, 0.2479, 0.085], ["Ge", 0.4985, 0.5007, 0.0843], ["Ge", 0.7492, 0.7527, 0.0854], ["Ge", 0.36, 0.1142, 0.0365], ["Ge", 0.3692, 0.612, 0.0357], ["Ge", 0.8829, 0.1211, 0.0397], ["Ge", 0.8726, 0.6139, 0.0448], ["Si", 0.1423, 0.3982, 0.04], ["Si", 0.1324, 0.8683, 0.0441], ["Si", 0.6336, 0.383, 0.0443], ["Si", 0.6276, 0.891, 0.0464], ["Si", 0.2681, 0.9445, 0.9947], ["Si", 0.2365, 0.5555, 0.9757], ["Si", 0.7172, 0.0366, 0.0041], ["Si", 0.7799, 0.4738, 0.9997], ["Ge", 0.0013, 0.2742, 0.004], ["Ge", 0.0109, 0.7304, 0.0055], ["Ge", 0.5136, 0.2471, 0.0055], ["Ge", 0.5051, 0.7648, 0.0055], ["Dy", 0.2993, 0.2725, 0.9304], ["O", 0.0536, 0.0124, 0.6105], ["O", 0.6063, 0.6907, 0.7822], ["O", 0.2129, 0.7268, 0.88], ["O", 0.9241, 0.6449, 0.6355], ["Si", 0.6541, 0.9922, 0.9163], ["O", 0.7761, 0.3037, 0.4717], ["O", 0.7839, 0.3599, 0.5467], ["O", 0.3033, 0.3852, 0.8821], ["O", 0.9521, 0.8248, 0.587], ["O", 0.8215, 0.871, 0.8079], ["Dy", 0.9535, 0.2265, 0.7354], ["Dy", 0.386, 0.1132, 0.5744], ["O", 0.7164, 0.932, 0.6466], ["O", 0.2365, 0.6894, 0.5337], ["O", 0.3714, 0.3724, 0.4515], ["O", 0.298, 0.1155, 0.6545], ["O", 0.8705, 0.3636, 0.9888], ["Dy", 0.7716, 0.4984, 0.4985], ["O", 0.2797, 0.8491, 0.468], ["Si", 0.4344, 0.0172, 0.8747], ["O", 0.2217, 0.1171, 0.7992], ["O", 0.1044, 0.9099, 0.8497], ["O", 0.1356, 0.1366, 0.7207], ["O", 0.5773, 0.7371, 0.9571], ["O", 0.0401, 0.35, 0.5537], ["O", 0.9434, 0.6127, 0.7133], ["Dy", 0.6941, 0.3124, 0.9274], ["O", 0.2955, 0.0483, 0.5158], ["O", 0.2201, 0.4721, 0.5696], ["Dy", 0.549, 0.7811, 0.7275], ["Si", 0.0723, 0.9036, 0.5772], ["O", 0.8715, 0.2547, 0.9135], ["O", 0.562, 0.4348, 0.755], ["Si", 0.147, 0.0575, 0.7638], ["O", 0.2948, 0.8875, 0.6684], ["O", 0.5855, 0.486, 0.4771], ["O", 0.7143, 0.8836, 0.8909], ["O", 0.5271, 0.6578, 0.6823], ["O", 0.5206, 0.6802, 0.8638], ["O", 0.897, 0.0384, 0.6851], ["Dy", 0.1023, 0.559, 0.526], ["O", 0.9248, 0.6395, 0.8026], ["O", 0.1975, 0.8423, 0.5905], ["O", 0.1448, 0.3389, 0.6331], ["Si", 0.006, 0.6881, 0.6754], ["Dy", 0.8981, 0.3343, 0.8468], ["O", 0.8605, 0.3174, 0.687], ["Dy", 0.8474, 0.0326, 0.6062], ["O", 0.0682, 0.2405, 0.8742], ["O", 0.1944, 0.9296, 0.7452], ["O", 0.4669, 0.9851, 0.6216], ["Dy", 0.9257, 0.0075, 0.835], ["O", 0.4863, 0.9553, 0.4779], ["Dy", 0.118, 0.9857, 0.6734], ["O", 0.1936, 0.4329, 0.9531], ["O", 0.4816, 0.3352, 0.8195], ["Dy", 0.6469, 0.8197, 0.8306], ["O", 0.9647, 0.4883, 0.4763], ["O", 0.751, 0.6329, 0.8589], ["Si", 0.2369, 0.7929, 0.7587], ["O", 0.9326, 0.7429, 0.8831], ["Dy", 0.9149, 0.7861, 0.7548], ["O", 0.4693, 0.0163, 0.7045], ["Si", 0.9034, 0.3093, 0.5665], ["O", 0.3972, 0.8602, 0.5427], ["O", 0.3905, 0.7133, 0.6027], ["Dy", 0.1712, 0.5246, 0.8828], ["O", 0.092, 0.3758, 0.7171], ["O", 0.7241, 0.969, 0.9598], ["O", 0.5329, 0.0013, 0.8379], ["O", 0.9237, 0.7866, 0.9636], ["O", 0.9068, 0.1676, 0.5556], ["Dy", 0.7629, 0.7138, 0.9277], ["O", 0.3775, 0.1468, 0.8797], ["Si", 0.1682, 0.3488, 0.584], ["Dy", 0.0557, 0.8657, 0.9176], ["O", 0.9399, 0.3593, 0.7832], ["O", 0.8786, 0.8798, 0.4499], ["O", 0.6852, 0.0936, 0.7098], ["Si", 0.3581, 0.9281, 0.4996], ["Si", 0.3829, 0.9989, 0.6618], ["O", 0.7465, 0.8677, 0.7231], ["Dy", 0.4183, 0.7521, 0.9135], ["O", 0.6617, 0.1276, 0.8995], ["O", 0.3408, 0.3199, 0.757], ["Si", 0.5493, 0.1386, 0.7146], ["O", 0.347, 0.7443, 0.7319], ["Dy", 0.109, 0.1377, 0.5215], ["O", 0.0688, 0.2117, 0.9567], ["Dy", 0.2714, 0.2915, 0.8242], ["Si", 0.7646, 0.9796, 0.6912], ["Si", 0.9968, 0.1824, 0.9133], ["O", 0.898, 0.3551, 0.6142], ["O", 0.0049, 0.0421, 0.7747], ["O", 0.9645, 0.5161, 0.8698], ["O", 0.3359, 0.9099, 0.8733], ["Si", 0.8802, 0.6955, 0.5893], ["O", 0.704, 0.996, 0.5615], ["O", 0.1221, 0.65, 0.9755], ["Dy", 0.3282, 0.663, 0.6644], ["O", 0.7486, 0.1859, 0.625], ["Dy", 0.6919, 0.1723, 0.5279], ["O", 0.5451, 0.1878, 0.7638], ["O", 0.6437, 0.1569, 0.9903], ["O", 0.1712, 0.4609, 0.8193], ["O", 0.931, 0.6047, 0.5547], ["Dy", 0.592, 0.535, 0.8258], ["O", 0.5078, 0.9659, 0.9165], ["O", 0.2267, 0.2255, 0.5683], ["O", 0.682, 0.4111, 0.6454], ["O", 0.131, 0.6211, 0.6662], ["O", 0.484, 0.2991, 0.9546], ["O", 0.3268, 0.6076, 0.9411], ["Dy", 0.6265, 0.1874, 0.8335], ["O", 0.3569, 0.4677, 0.6745], ["O", 0.01, 0.8248, 0.6885], ["O", 0.7354, 0.5182, 0.9545], ["Si", 0.8979, 0.6355, 0.8515], ["O", 0.7411, 0.722, 0.5875], ["O", 0.2892, 0.8087, 0.8054], ["O", 0.6942, 0.3653, 0.8628], ["O", 0.38, 0.8553, 0.9839], ["Dy", 0.5455, 0.4618, 0.6862], ["Dy", 0.272, 0.2982, 0.6901], ["O", 0.1621, 0.234, 0.4684], ["O", 0.9717, 0.0405, 0.9056], ["O", 0.8123, 0.1626, 0.8238], ["Dy", 0.0075, 0.447, 0.6629], ["Si", 0.2279, 0.8393, 0.8484], ["O", 0.5239, 0.1986, 0.5483], ["Si", 0.7808, 0.3114, 0.6443], ["O", 0.1312, 0.6359, 0.4525], ["O", 0.636, 0.1257, 0.4524], ["Dy", 0.6075, 0.8599, 0.5934], ["O", 0.1179, 0.7143, 0.7605], ["O", 0.1962, 0.9626, 0.9528], ["O", 0.7466, 0.6813, 0.4756], ["Si", 0.4798, 0.3242, 0.769], ["Dy", 0.057, 0.5127, 0.7679], ["O", 0.0672, 0.9533, 0.5318], ["Si", 0.305, 0.7646, 0.5675], ["O", 0.4943, 0.2532, 0.692]]}, "definitions": "The barrier for holes is the channel's valence edge less the insulator's, and that for electrons is the insulator's conduction edge less the channel's. By our own rule, the glass's valence edge passes over one filled level for every 20 anions, which in oxides usually puts it 0.2 to 0.7 eV under the highest, and with nitrogen can put it further. Its conduction edge passes over up to as many empty levels that are spread over fewer than ten atoms.", "run_times": ["r²SCAN and HSE06 on the channel's crystal in our DFT code (8 atoms): 227 s on 16 vCPUs (AMD EPYC).", "melt, quench and vibrations of the glass with PET-MAD, 6 runs (108 atoms): 1,056 to 2,107 s each on 4 vCPUs (AMD EPYC, Intel Xeon).", "r²SCAN relaxation of the glass in our DFT code, 6 runs (108 atoms): 201 to 553 s each on 16 vCPUs (AMD EPYC, Intel Xeon).", "levels of the glass in our DFT code, once with HSE06 and twice with dielectric-dependent PBE0, 6 runs (108 atoms): 202 to 467 s each on 16 vCPUs (AMD EPYC, Intel Xeon).", "melt and quench of the insulator on the channel with PET-MAD, 10 runs (231 atoms): 1,111 to 1,419 s each on 16 vCPUs (AMD EPYC, Intel Xeon).", "r²SCAN relaxation of the stack in our DFT code, 10 runs (231 atoms): 155 to 488 s each on 16 vCPUs (AMD EPYC, Intel Xeon)."]}